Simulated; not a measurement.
{"formula": "NaCaGdF6", "space_group": "P3", "property": "electric field gradients and quadrupole couplings", "method": {"name": "r²SCAN", "program": "dft", "known_error": "In our tests on 74 crystals, none a known magnet or with a U, 83 quadrupole couplings lay typically 10% from the measured ones, but small ones can be far off, and in four salts with nearly degenerate d orbitals Fe's Mössbauer splittings were mostly 1.6 to 3 times too large."}, "notes": ["The gradients are for atoms at rest. Vzz is the tensor's principal value of largest size. A coupling is the size of eQVzz/h, for the isotope's tabulated quadrupole moment Q (Stone, IAEA, INDC(NDS)-0833, 2021). A site's number counts its element's sites in the structure's order.", "Spin–orbit coupling is left out, which can move the gradients at and beside Gd. In our tests it moved some heavy elements' by next to nothing, and Bi's in Bi₂Se₃ by over half.", "The gradient at Gd is less sure than the known error says: in our tests on three metals, Gd's was 0.4 to 1.6 times the measured one.", "The gradients are those of the magnetic state, whose order, uneven filling of the orbitals or slight distortion can give a site a gradient or an asymmetry that the structure's symmetry forbids. Where it makes a site's atoms differ, the largest is given. An NQR line leaves out the hyperfine field of that order, which would split it.", "The remaining notes are on the crystal's structure and ground state.", "The gap of a halide in r²SCAN is typically 25 to 35% too narrow, by our tests.", "r²SCAN can choose the wrong magnetic order, or give one to a crystal that really has none."], "caution": "The crystal's structure or ground state is in some doubt; see the notes after the results.", "structure": {"cell": {"a": 5.986, "c": 3.598}, "sites": [["Na", "1a", 0, 0, 0], ["Ca", "1b", "1/3", "2/3", 0.2333], ["Gd", "1c", "2/3", "1/3", 0.7201], ["F", "3d", 0.0761, 0.6914, 0.7291], ["F", "3d", 0.3955, 0.0895, 0.2226]], "relaxed_in": "r²SCAN", "starting_structure": "a calculated one, made by putting other elements into a structure from the Materials Project or the Crystallography Open Database and relaxing it with the learned potential PET-OMat"}, "values": {"sites": {"Na": {"Vzz_1e21_V_per_m2": 1.45, "asymmetry": 0.0, "Vzz_axis": "along c", "isotope": "23Na", "quadrupole_coupling_size_MHz": 3.65, "highest_NQR_line_MHz": 1.83}, "Ca": {"Vzz_1e21_V_per_m2": -0.43, "asymmetry": 0.0, "isotope": "43Ca", "quadrupole_coupling_size_MHz": 0.429, "highest_NQR_line_MHz": 0.092}, "Gd": {"Vzz_1e21_V_per_m2": -2.41, "asymmetry": 0.0, "isotope": "155Gd", "quadrupole_coupling_size_MHz": 74.2, "highest_NQR_line_MHz": 37.1}, "F1": {"Vzz_1e21_V_per_m2": 1.68, "asymmetry": 0.43}, "F2": {"Vzz_1e21_V_per_m2": -2.59, "asymmetry": 0.11}}}, "ground_state": {"method": "r²SCAN", "program": "dft", "energy_above_hull_meV_per_atom": 0, "magnetic_order": "antiferromagnetic", "kind_of_order_is_decided_in_this_method": false}, "notes_on_the_results": {"notes": ["The remaining notes are on the crystal's structure and ground state.", "The magnetic order is undecided, since the lowest states are too close to rank with confidence.", "The gap depends on the order: in r²SCAN and on the same k-points, another state, with a net moment of 7.0 μB per formula unit, has a gap that is 0.12 eV narrower."]}, "run_times": {"this_property": ["r²SCAN single point with electric field gradients (18 atoms, 192 k-points, spin-polarised): 23 s on 16 vCPUs (Intel Xeon)."]}}